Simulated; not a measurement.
{"formula": "La2O2S", "space_group": "P-3m1", "property": "relaxed structure and ground state", "method": {"name": "HSEsol", "program": "dft", "in_general": "The crystal is relaxed with density functional theory in a plane-wave PAW code, using HSEsol, a hybrid of PBEsol with a quarter of exact exchange at short range, with spin. DFT starts from a learned potential's guess (PET-MAD or PET-OMat) where that lies near the starting structure, and from the starting structure too where the guess goes far. A few collinear magnetic orders are tried wherever a moment survives, and the relaxation keeps the starting symmetry unless such an order lowers it. All this is at 0 K, for perfectly ordered crystals, without zero-point energy, spin–orbit coupling, a Hubbard U or long-range dispersion forces. Here r²SCAN relaxes each crystal first and searches its magnetic orders. HSEsol then relaxes it again on a coarser k-mesh, and its energy is corrected to the usual mesh by the change that r²SCAN shows between the two. In HSE06, where we tested it, that leaves an error of about 2 meV per atom in an insulator, and up to 20 in a metal. Where both functionals give a crystal no moments and a gap of over 0.15 eV, and r²SCAN shows that the coarser mesh displaces its structure, that is corrected in the same way.", "caveats": ["HSEsol keeps HSE06's screening length, which HSE06's authors chose partly by its agreement with 13 solids' measured band gaps, and this crystal may have been among them."]}, "structure": {"cell": {"a": 4.014, "c": 6.885}, "sites": [["La", "2d", "1/3", "2/3", 0.2806], ["O", "2d", "1/3", "2/3", 0.628], ["S", "1a", 0, 0, 0]], "relaxed_in": "HSEsol", "starting_structure": "a measured one from the Crystallography Open Database", "before_relaxation": {"space_group": "P-3m1", "cell": {"a": 4.049, "c": 6.939}, "sites": [["La", "2d", "1/3", "2/3", 0.2793], ["O", "2d", "1/3", "2/3", 0.6287], ["S", "1a", 0, 0, 0]]}}, "values": {"volume_Å3_per_atom": 19.21, "density_g_per_cm3": 5.91, "formation_energy_eV_per_atom": -3.386, "band_gap_eV": 3.99, "least_direct_gap_eV": 4.33, "magnetic_order": "none"}, "measured": ["Measured at an unlisted temperature: a = 4.049 Å and c = 6.939 Å (Morosin, Acta Crystallographica B 29, 2647, 1973; COD 2106402). The relaxed volume is 2.5% smaller. In the measured cell, the relaxed fractional coordinates put every atom within 0.01 Å of its measured place."], "notes_on_the_results": {"notes": ["Relaxed La₂O₂S: space group P-3m1, 5 atoms in the primitive cell, 19.21 Å³ per atom, 5.91 g/cm³", "Neighbours: La has 4 O (1 at 2.39 and 3 at 2.40 Å) and 3 S at 3.02 Å. O has 4 La (1 at 2.39 and 3 at 2.40 Å). S has 6 La at 3.02 Å. The shortest La–La distance is 3.81 Å.", "Formation energy: −3.386 eV per atom, from double hcp La (space group P6_3/mmc), O₂ molecules and orthorhombic S₈ (space group Fddd).", "Magnetism: no moments.", "r²SCAN had relaxed the crystal to 19.87 Å³ per atom.", "Band gap (HSEsol): 3.99 eV, indirect, from A to K. The least direct gap is 4.33 eV, at Γ. On this structure r²SCAN's gap is 3.38 eV, and its least direct gap is 3.62 eV."]}, "run_times": {"this_calculation": ["r²SCAN single point, 4 runs (5 atoms): from 4 s (144 k-points, spin-polarised) to 6 s (450 k-points) on 4 vCPUs, summing to 18 s.", "r²SCAN relaxation (5 atoms, 144 k-points, 6 steps): 5 s on 4 vCPUs (AMD EPYC).", "HSEsol relaxation (5 atoms, 36 k-points, 6 steps): 27 s on 16 vCPUs (AMD EPYC).", "r²SCAN single point with band energies, 3 runs (5 atoms, 144 k-points): from 4 s (bands at 9 k-points) to 6 s (bands at 12 k-points) on 4 vCPUs (Intel Xeon), summing to 16 s.", "HSEsol single point with band energies (5 atoms, 75 k-points, bands at 4 k-points): 11 s on 16 vCPUs (AMD EPYC).", "Together these used 13 vCPU-minutes."]}}